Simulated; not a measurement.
{"formula": "BaSi4O9", "space_group": "P-6c2", "property": "piezoelectric response", "method": {"name": "r²SCAN, from the Berry phases and stresses of strained cells, the Born charges and the vibrations at Γ, at 0 K", "program": "dft", "known_error": "In our tests of r²SCAN on three crystals like wurtzite, d₃₃ was 2 to 20% from the measured one, and a soft crystal's coefficients, or those whose electrons' and atoms' parts largely cancel, can be much further off."}, "notes": ["The coefficients are the independent ones of one domain, in Voigt's notation, with x along a and y in the plane of a and b. e is for a held strain, and d for a free crystal.", "The remaining notes are on the crystal's structure and ground state.", "The gap in r²SCAN is typically 20 to 30% too narrow, by our tests."], "caution": "Some of these results are doubtful; see the notes after them.", "values": {"largest_longitudinal_e_C_per_m2": 0.0, "largest_longitudinal_d_pC_per_N": 0.0, "largest_shear_d_pC_per_N": 0.0, "size_of_hydrostatic_d_pC_per_N": 0.0, "largest_longitudinal_g_mV_m_per_N": 0.4, "largest_thickness_coupling_k2_percent": 0.0, "largest_shear_thickness_coupling_k2_percent": 0.0, "largest_clamped_film_e31f_C_per_m2": 0.01, "largest_harvesting_figure_GPa": 0.0, "e_C_per_m2": {"e22": 0.0}, "d_pC_per_N": {"d22": 0.0}, "elastic_constants_GPa": {"C11": 247, "C12": 77.7, "C13": 95.2, "C33": 308, "C44": 73.9}}, "structure": {"cell": {"a": 6.511, "c": 9.376}, "sites": [["Ba", "2a", 0, 0, 0], ["Si", "2c", "1/3", "2/3", 0], ["Si", "6k", 0.4544, 0.0328, 0.25], ["O", "6k", 0.4024, 0.2567, 0.25], ["O", "12l", 0.1103, 0.4395, 0.107]], "relaxed_in": "r²SCAN", "starting_structure": "a calculated one from the Materials Project"}, "ground_state": {"method": "r²SCAN", "program": "dft", "energy_above_hull_meV_per_atom": 9, "magnetic_order": "none"}, "notes_on_the_results": {"notes": ["The longitudinal e is largest in size along the lattice's [1 −1 0], at 0.00 C/m². Of that, +0.06 comes from the electrons with the atoms held, and −0.06 from the atoms' shifts, to which the vibration at 763 cm⁻¹ (65% Si and 35% O, by kinetic energy) gives −0.21.", "A plate's most nearly longitudinal thickness vibration has a coupling k² of under 0.1%, however the plate is cut. A shear thickness vibration's k² is under 0.1% in any cut.", "In a film that its substrate holds in the plane, the transverse coefficient e₃₁,f, which is the charge on its faces for a stretch in the plane, is up to 0.01 C/m² in size, with the film's normal along the lattice's [1 −1 0]. The harvesting figure e₃₁,f²/ε is under 0.1 GPa.", "In size, the largest longitudinal d is 0.0 pC/N, along the lattice's [1 −1 0]. The largest voltage coefficient g of a plate with electrodes on its faces, which is d over the free crystal's permittivity, both along its normal, is 0.4 mV m/N, along the lattice's [1 −1 0]. The largest shear coefficient of any cut is 0.0 pC/N in size, with the field along a, and the shear in a plane that contains the field. The crystal isn't polar, so an equal pressure on all sides gives no polarisation.", "No total e here reaches 0.1 C/m², and two programs' values can differ by 0.02 C/m², so e and the figures that follow from it are rough."]}, "run_times": {"this_property": ["r²SCAN DFPT Γ-point phonons, permittivity and Born charges with their ground state (28 atoms, 48 k-points): 9.0 min on 16 vCPUs (Intel Xeon).", "r²SCAN single point with Berry-phase polarisation, 5 runs (28 atoms, 48 k-points): 28 s to 1.9 min each on 4 vCPUs, summing to 4.1 min.", "Together these used 2.7 vCPU-hours."]}}